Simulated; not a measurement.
{"formula": "CaSi2O5", "space_group": "P-1", "property": "point defect", "of": {"defect": "P on Si's site", "site": ["Si", "2i", 0.3739, 0.3015, 0.93]}, "method": {"name": "HSE06 supercell at one k-point, with the atoms held where r²SCAN left them after a search in PBEsol, and corrected for its size", "program": "VASP 6.6.1, with our DFT code for the band gap and the permittivities, and pydefect 0.10.1 for the correction"}, "notes": ["Only the nearest neighbours are listed, so longer bonds may be left out.", "The remaining notes are on the crystal's structure and ground state.", "The measured crystal that matches it was made under high pressure, and may be only metastable at normal pressure.", "The gap in r²SCAN is typically 20 to 30% too narrow, by our tests."], "caution": "Some of these results are doubtful; see the notes after them.", "structure": {"cell": {"a": 6.52, "b": 7.243, "c": 7.55, "alpha": 69.52, "beta": 81.62, "gamma": 84.79}, "sites": [["Ca", "2i", 0.113, 0.5291, 0.2134], ["Ca", "2i", 0.318, 0.9587, 0.3202], ["Si", "1a", 0, 0, 0], ["Si", "1h", 0.5, 0.5, 0.5], ["Si", "2i", 0.1581, 0.1841, 0.5785], ["Si", "2i", 0.3, 0.7468, 0.778], ["Si", "2i", 0.3739, 0.3015, 0.93], ["O", "2i", 0.025, 0.8477, 0.2417], ["O", "2i", 0.0696, 0.199, 0.387], ["O", "2i", 0.1204, 0.8054, 0.9339], ["O", "2i", 0.2167, 0.496, 0.9002], ["O", "2i", 0.2496, 0.3998, 0.5386], ["O", "2i", 0.2537, 0.1002, 0.9853], ["O", "2i", 0.3263, 0.9985, 0.6338], ["O", "2i", 0.3846, 0.6893, 0.5809], ["O", "2i", 0.4499, 0.6573, 0.2554], ["O", "2i", 0.4779, 0.2761, 0.1231]], "relaxed_in": "r²SCAN", "starting_structure": "a measured one from the Crystallography Open Database"}, "values": {"host_band_gap_eV": 6.94, "stable_charges": [1, -1], "transition_levels": [{"charges": "+1/-1", "above_valence_band_eV": 5.31, "below_conduction_band_eV": 1.63}]}, "ground_state": {"method": "r²SCAN", "program": "our DFT code", "energy_above_hull_meV_per_atom": 62, "magnetic_order": "none"}, "notes_on_the_results": {"notes": ["Charges from +1 to −1 were calculated, in a supercell of 128 atoms whose images lie 10.4 Å apart. There, at one mean-value k-point, away from Γ, VASP relaxed 13 defect structures with PBEsol, and then, with r²SCAN, the best at each charge that the defect held. A relaxation stops, often at its first step in the second functional, once it is predicted to gain under 4 meV more in the first or 8 meV in the second, and that gain is counted. One that runs out of steps may have up to 50 meV left. The size correction (after Kumagai and Oba) uses a static permittivity of 8.5 to 10.2 by axis. Of three sites it is on the one that is lowest at a charge of +1, by 0.83 and 1.08 eV in PBEsol. Its other charges were started only there, and on another site its levels may differ. Of the five sites that Si has, only three were calculated.", "VASP then ran HSE06 on three of the defect's structures and on the perfect cell, with the atoms held. Those are the states that were stable in r²SCAN or might become so, and the hybrid hasn't tested any other charge. The valence-band top is the perfect cell's highest level, moved by r²SCAN's step from its k-point to the true top, and the gap of 6.9 eV is HSE06's by our DFT code.", "As the Fermi level rises through the gap, the defect's charge goes from +1 to −1. (+1/−1) lies 5.31 eV above the valence-band top and 1.63 eV below the conduction-band bottom. It takes more than one electron at once (negative U), and there the charge 0 lies 0.76 eV higher.", "Counting from the valence-band top, the study from r²SCAN's energies, in the same gap, has (+1/−1) at 5.29 eV.", "At a charge of +1, it has 4 O at 1.52 to 1.56 Å, where Si had 4 O at 1.61 to 1.64 Å. At a charge of −1, it has 3 O at 1.62 to 1.67 Å, where Si had 4 O at 1.61 to 1.64 Å (of which 1 O is now 2.26 Å away), and lies 0.3 Å off the site, and one O atom has moved 0.8 Å away from the defect's site.", "HSE06 often makes so wide a gap too narrow, by a few tenths of an eV or, in the widest, by over 2 eV, so levels may lie further from one edge or both than is given, and one just inside the true gap may be missed.", "Another form of this crystal is 1 meV per atom lower, so this one may be unstable to a distortion that this supercell can't hold."], "on_the_method": {"known_error": "Twenty donors' levels were 0.13 eV from measured ones on average, but the eight deeper than 0.1 eV were 0.3 off and the worst 1.2."}}, "run_times": {"this_property": ["Our DFT code, r²SCAN single point (32 atoms, 36 k-points): 7 s on 16 vCPUs (AMD EPYC).", "Our DFT code, HSE06 single point with band energies (32 atoms, 18 k-points, bands at 2 k-points): 1.8 min on 16 vCPUs (AMD EPYC).", "Our DFT code, r²SCAN single point with band energies (32 atoms, 60 k-points, bands at 4 k-points): 11 s on 16 vCPUs (AMD EPYC).", "Our DFT code, r²SCAN DFPT Γ-point phonons, permittivity and Born charges with their ground state (32 atoms, 36 k-points, further k-points of its own for the field's response): 86 s on 16 vCPUs (AMD EPYC).", "pydefect, finite-size charge corrections, 14 runs: 2 to 3 s each on 4 vCPUs, summing to 37 s.", "Its runs, timed or not, include those on the perfect crystal, and the semilocal search for the defect's structures."]}}